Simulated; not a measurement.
{"formula": "Ca3La3(BO3)5", "space_group": "P6_3mc", "property": "piezoelectric response", "method": {"name": "r²SCAN, from the Berry phases and stresses of strained cells, the Born charges and the vibrations at Γ, at 0 K", "program": "dft", "known_error": "In our tests of r²SCAN on three crystals like wurtzite, d₃₃ was 2 to 20% from the measured one, and a soft crystal's coefficients, or those whose electrons' and atoms' parts largely cancel, can be much further off."}, "notes": ["The coefficients are the independent ones of one domain, in Voigt's notation, with x along a and y in the plane of a and b. e is for a held strain, and d for a free crystal.", "The remaining notes are on the crystal's structure and ground state.", "The gap in r²SCAN is typically 20 to 30% too narrow, by our tests."], "caution": "Some of these results are doubtful; see the notes after them.", "structure": {"cell": {"a": 10.52, "c": 6.393}, "sites": [["Ca", "6c", 0.473, 0.527, 0], ["La", "6c", 0.1563, 0.8437, 0.3202], ["B", "2a", 0, 0, 0.4852], ["B", "2b", "1/3", "2/3", 0.3355], ["B", "6c", 0.1989, 0.8011, 0.7863], ["O", "6c", 0.0754, 0.9246, 0.9786], ["O", "6c", 0.2265, 0.7735, 0.9839], ["O", "6c", 0.4096, 0.5904, 0.3351], ["O", "12d", 0.0724, 0.3738, 0.685]], "relaxed_in": "r²SCAN", "starting_structure": "a measured one from the Crystallography Open Database"}, "values": {"largest_longitudinal_e_C_per_m2": 0.07, "largest_longitudinal_d_pC_per_N": 0.4, "largest_shear_d_pC_per_N": 0.9, "size_of_hydrostatic_d_pC_per_N": 0.3, "largest_longitudinal_g_mV_m_per_N": 3.6, "largest_thickness_coupling_k2_percent": 0.0, "largest_shear_thickness_coupling_k2_percent": 0.0, "largest_clamped_film_e31f_C_per_m2": 0.09, "largest_harvesting_figure_GPa": 0.1, "e_C_per_m2": {"e15": 0.05, "e31": 0.08, "e33": -0.02}, "d_pC_per_N": {"d15": 0.9, "d31": 0.3, "d33": -0.4}, "elastic_constants_GPa": {"C11": 221, "C12": 88.6, "C13": 70.9, "C33": 192, "C44": 52.8}}, "ground_state": {"method": "r²SCAN", "program": "dft", "energy_above_hull_meV_per_atom": 0, "magnetic_order": "none"}, "notes_on_the_results": {"notes": ["The longitudinal e is largest in size along any direction 57° from c, at +0.07 C/m². Of that, +0.07 comes from the electrons with the atoms held, and 0.00 from the atoms' shifts.", "A plate's most nearly longitudinal thickness vibration has a coupling k² of under 0.1%, however the plate is cut. A shear thickness vibration's k² is under 0.1% in any cut.", "In a film that its substrate holds in the plane, the transverse coefficient e₃₁,f, which is the charge on its faces for a stretch in the plane, is up to 0.09 C/m² in size, with the film's normal along c. With that normal, e₃₁,f is +0.09 C/m² for any stretch in the plane. Of the +0.09, +0.13 comes from the electrons with the atoms held, and −0.04 from the atoms' shifts. The harvesting figure e₃₁,f²/ε is up to 0.1 GPa, with the normal along c, where the film's relative permittivity is 13.5.", "In size, the largest longitudinal d is 0.4 pC/N, along any direction 59° from c. The largest voltage coefficient g of a plate with electrodes on its faces, which is d over the free crystal's permittivity, both along its normal, is 3.6 mV m/N, along any direction 59° from c. The largest shear coefficient of any cut is 0.9 pC/N in size, with the field along any direction normal to c, and the shear in a plane that contains the field. The hydrostatic coefficient, which is the polarisation that an equal pressure on all sides gives, is 0.3 pC/N in size. For a field along the polar axis, in whichever sense gives the larger result, the least of the three principal strain coefficients is −0.3 pC/N. That is no further from zero than its error of 0.8 pC/N, so its sign isn't settled.", "No total e here reaches 0.1 C/m², and two programs' values can differ by 0.02 C/m², so e and the figures that follow from it are rough."]}, "run_times": {"this_property": ["r²SCAN DFPT Γ-point phonons, permittivity and Born charges with their ground state (52 atoms, 36 k-points, further k-points of its own for the field's response): 6.3 min on 16 vCPUs (AMD EPYC).", "r²SCAN single point with Berry-phase polarisation, 3 runs (52 atoms, 36 k-points): 4.6 to 4.7 min each on 4 vCPUs (AMD EPYC), summing to 14 min.", "r²SCAN single point with Berry-phase polarisation, 2 runs (52 atoms, 36 k-points): 2.4 to 2.7 min each on 16 vCPUs.", "Together these used 4.0 vCPU-hours."]}}